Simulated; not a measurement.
{"formula": "MgCoFe2Ti3(PO4)6", "space_group": "P1", "property": "refractive index and optical absorption", "method": {"name": "r²SCAN+U by independent particles, moved to HSE06's gap, without excitons, local fields, phonons or spin–orbit coupling", "program": "dft", "known_error": "We have no test on magnets, and in our tests on 54 other crystals with direct gaps over 1.2 eV, it missed the refractive index measured below the gap by 3% on average."}, "notes": ["HSE06 can hold up moments and open a false gap in a compound that is really a metal, as many with one d electron or a mixed valence are.", "The onsets share the error of HSE06's gap. In our tests on 44 magnetic insulators of 3d metals, HSE06 missed the measured gap, mostly an edge of absorption, by 0.7 eV on average, and was usually too wide.", "Coordinates of k are in the reciprocal axes of the conventional cell.", "The remaining notes are on the crystal's structure and ground state.", "In our tests on oxides, the gap in r²SCAN with a U missed measured ones by 0.5 eV on average, and was about as often too wide as too narrow.", "r²SCAN+U can choose the wrong magnetic order, or give one to a crystal that really has none."], "caution": "Some of these results are doubtful; see the notes after them.", "values": {"refractive_index_at_long_wavelengths": 1.82, "electronic_permittivity": 3.31, "refractive_index_at_589_nm": 1.72, "refractive_index_at_589_nm_by_polarisation": {"at 33° from b": 1.63, "at 48° from a": 1.76, "at 57° from c": 1.78}, "birefringence_at_long_wavelengths": 0.168, "birefringence_at_589_nm": 0.156, "abbe_number": null, "onset_of_direct_absorption_at_1_per_μm_eV": 1.55, "onset_above_band_gap_eV": 0.0, "onset_of_direct_absorption_at_10_per_μm_eV": 1.55, "direct_absorption_at_589_nm_per_μm": 0.83, "efficiency_of_an_ideal_solar_cell_0.5_μm_thick_by_direct_absorption_percent": 12.1}, "structure": {"cell": {"a": 8.421, "b": 8.556, "c": 8.515, "alpha": 61.48, "beta": 62.25, "gamma": 61.48}, "sites": [["Mg", "1a", 0.0011, 0.0008, 0.005], ["Co", "1a", 0.339, 0.3653, 0.3705], ["Fe", "1a", 0.4793, 0.5192, 0.5171], ["Fe", "1a", 0.7304, 0.3901, 0.1398], ["Ti", "1a", 0.1419, 0.1584, 0.1547], ["Ti", "1a", 0.6319, 0.6627, 0.6386], ["Ti", "1a", 0.8472, 0.876, 0.8536], ["P", "1a", 0.036, 0.4759, 0.7487], ["P", "1a", 0.2358, 0.975, 0.5598], ["P", "1a", 0.4492, 0.7753, 0.0367], ["P", "1a", 0.552, 0.2678, 0.9588], ["P", "1a", 0.7402, 0.0589, 0.4558], ["P", "1a", 0.9329, 0.5637, 0.2492], ["O", "1a", 0.0329, 0.2887, 0.9202], ["O", "1a", 0.0779, 0.9474, 0.755], ["O", "1a", 0.1019, 0.5053, 0.3044], ["O", "1a", 0.1596, 0.0302, 0.4016], ["O", "1a", 0.2337, 0.4603, 0.6046], ["O", "1a", 0.2491, 0.9218, 0.0688], ["O", "1a", 0.3013, 0.1212, 0.5371], ["O", "1a", 0.3826, 0.2101, 0.0201], ["O", "1a", 0.3889, 0.7794, 0.5677], ["O", "1a", 0.4718, 0.6052, 0.2194], ["O", "1a", 0.4894, 0.7076, 0.8835], ["O", "1a", 0.5415, 0.3278, 0.108], ["O", "1a", 0.5568, 0.4245, 0.7668], ["O", "1a", 0.5942, 0.2601, 0.4394], ["O", "1a", 0.6016, 0.8591, 0.9809], ["O", "1a", 0.6726, 0.91, 0.4875], ["O", "1a", 0.7451, 0.1047, 0.9345], ["O", "1a", 0.7388, 0.5849, 0.4059], ["O", "1a", 0.8171, 0.0048, 0.6125], ["O", "1a", 0.8858, 0.5163, 0.6723], ["O", "1a", 0.8922, 0.0863, 0.255], ["O", "1a", 0.9199, 0.7597, 0.091], ["O", "1a", 0.9464, 0.417, 0.1816], ["O", "1a", 0.9769, 0.6368, 0.8215]], "relaxed_in": "r²SCAN+U (U = 2.3 eV on Co, 2.5 eV on Fe and 1.4 eV on Ti)", "starting_structure": "a calculated one from the Materials Project"}, "ground_state": {"method": "r²SCAN+U", "program": "dft", "energy_above_hull_meV_per_atom": 50, "magnetic_order": "ferrimagnetic", "kind_of_order_is_decided_in_this_method": false}, "notes_on_the_results": {"notes": ["Every transition is moved up by 0.81 eV, which makes the least direct gap 1.55 eV, as in HSE06. That is also its band gap.", "The transition across r²SCAN+U's least direct gap, at the zone-boundary point k = (0.5, 0.5, 0.5), is weak: its Kane energy 2|p|²/m is 0.07 eV, as a mean over polarisations. No transition at that point up to 3.0 eV higher has a mean Kane energy of 1 eV. But absorption is strong just above that gap, so the transition across the least direct gap doesn't describe the edge.", "The polarisations' onsets lie close together: their spread, from where one reaches 1 per μm to where all do, is 0.02 eV.", "Up to 9 eV, the mean ε₂, smoothed by 0.1 eV, has peaks of 0.37 at 3.0 eV and 1.6 at 6.3 eV.", "Light of 589 nm lies above the direct gap, so the index there is the real part of a complex one, which we haven't tested and which can change fast with the wavelength. The mean index rises by 0.1762 from 656 to 486 nm, for an Abbe number of 4.1, which doesn't count, since the crystal absorbs at or near those wavelengths.", "Sunlight (AM1.5G) offers 27.3 mA/cm² above the band gap of 1.55 eV, of which a film 500 nm thick on a mirror, with no reflection at its front, absorbs 10.7. With only the radiative loss of a perfect absorber with that gap, a film's efficiency would be 12.1%. That is as uncertain as the absorption near the edge.", "The shift exceeds the gap that it corrects, so the strength of the absorption near the edge is uncertain. Where that absorption is strong, the index is uncertain too, even at long wavelengths. In a magnet one shift for all transitions is crude, and those within an ion's own shell, which colour many such crystals, are missing.", "The remaining notes are on the crystal's structure and ground state.", "The lowest calculated mixture of competing phases rests on the fitted energy of Co, with which that metal's compounds are usually off by 0.1 eV for each of its atoms, and seldom by over 0.3. Alloys and other metal-rich compounds of Co are left out in r²SCAN+U, and one of them might lower the mixture.", "The magnetic order is undecided, since the lowest states are too close to rank with confidence."]}, "run_times": {"this_property": ["HSE06 single point with band energies (37 atoms, 3×3×3 k-mesh, bands at 7 k-points, spin-polarised): 2.0 min on 32 vCPUs (AMD EPYC).", "r²SCAN+U single point with independent-particle optics (37 atoms, 90 k-points, 45-point k-mesh for the optics, 270 bands, k·p interpolation between the k-points, spin-polarised): 4.9 min on 16 vCPUs (AMD EPYC).", "r²SCAN+U single point with independent-particle optics (37 atoms, 90 k-points, 1 k-point for the optics, 76 empty bands, spin-polarised): 6.0 min on 16 vCPUs (AMD EPYC).", "Together these used 4.0 vCPU-hours."]}}